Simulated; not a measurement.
{"formula": "Au4InSi", "space_group": "P-1", "property": "relaxed structure and formation energy", "method": {"name": "r²SCAN", "program": "our DFT code", "known_error": "On alloys and other crystals with few anions or none in our tests, it missed measured formation enthalpies by 0.05 eV per atom and volumes by 1.5% on average. Its competing phases and elements may have used any of our builds. Put on one zero, their energies agreed within 0.13 meV per atom in nine of ten, but about one magnetic run in fifty ended in another state."}, "notes": ["The values with spin–orbit coupling rest on a further run, with no atom moved. All the others leave it out. In our tests on six compounds, our DFT code and VASP differed by 0.01 eV per atom on average in the coupling's effect on the formation energy.", "The hull is built from a list of measured and predicted phases of these elements, in the same method. Most of those were relaxed by a learned potential and then loosely by DFT, which in a few left the potential's cell as it was.", "In our tests the cohesive energies of 22 transition metals missed by 0.4 eV per atom on average, and a compound carries its elements' errors in proportion.", "The states at the Fermi level are averaged over about 0.1 eV.", "A label such as Au1 counts that element's sites, in the structure's order.", "The formation energy is relative to fcc Au, tetragonal In and diamond Si.", "Our list of phases has no other structure of this formula, so none was compared."], "caution": "Some of these results are doubtful; see the notes after them.", "values": {"formation_energy_eV_per_atom": -0.098, "energy_above_hull_meV_per_atom": 7, "cohesive_energy_eV_per_atom": 3.56, "band_gap_eV": 0.0, "states_at_fermi_level_per_eV_per_atom": 0.27, "unenhanced_sommerfeld_coefficient_mJ_per_K2_per_mol_of_atoms": 0.64, "density_g_per_cm3": 13.13, "volume_Å3_per_atom": 19.62, "magnetic_order": "none", "formation_energy_with_spin_orbit_eV_per_atom": -0.108, "band_gap_with_spin_orbit_eV": 0.0, "states_at_fermi_level_with_spin_orbit_per_eV_per_atom": 0.27, "dimensions_of_bonding": 3, "is_polar": false, "nearest_neighbours_Å": {"Au–Si": 2.45, "Au–In": 2.79}, "neighbours": {"Au1": "1 Si at 2.45 Å, 7 Au at 2.81 to 3.11 Å and 1 In at 2.84 Å", "Au2": "1 Si at 2.45 Å, 2 In at 2.79 and 2.84 Å and 6 Au at 2.81 to 3.23 Å", "Au3": "2 Si at 2.47 and 2.59 Å, 2 In at 2.80 and 2.96 Å and 6 Au at 2.81 to 3.21 Å", "Au4": "2 Si at 2.51 and 2.52 Å (140° apart), 5 Au at 2.81 to 3.23 Å and 2 In at 2.84 and 2.96 Å", "In": "7 Au at 2.79 to 2.96 Å and 1 Si at 3.28 Å", "Si": "6 Au at 2.45 to 2.59 Å and 1 In at 3.28 Å"}, "shortest_distances_of_other_pairs_Å": {"In–In": 3.74}, "lowest_mixture_of_other_formulas": [{"formula": "Au4Si", "space_group": "I-42m", "share_of_atoms": 0.625, "formation_energy_eV_per_atom": -0.019, "structure_is_from": "OQMD"}, {"formula": "AuIn", "space_group": "Cmcm", "share_of_atoms": 0.333, "formation_energy_eV_per_atom": -0.28, "structure_is_from": "our own calculations"}, {"formula": "Si", "share_of_atoms": 0.042}], "energy_above_that_mixture_meV_per_atom": 7}, "structure": {"cell": {"a": 4.732, "b": 7.537, "c": 7.073, "alpha": 100.05, "beta": 104.34, "gamma": 98.81}, "sites": [["Au", "2i", 0.2462, 0.4175, 0.0711], ["Au", "2i", 0.0755, 1.0648, 0.813], ["Au", "2i", 0.1354, 0.428, 0.6644], ["Au", "2i", 0.5179, 0.1545, 0.2614], ["In", "2i", 0.4253, 0.7839, 0.3043], ["Si", "2i", -0.0645, 0.7298, 0.6863]], "relaxed_in": "r²SCAN", "before_relaxation": {"source": "a calculated one from the Alexandria database", "space_group": "P-1", "cell": {"a": 4.985, "b": 6.677, "c": 7.517, "alpha": 94.48, "beta": 101.71, "gamma": 92.38}, "sites": [["Au", "2i", 0.0027, 0.4676, 0.1847], ["Au", "2i", 0.0079, 0.9519, 0.698], ["Au", "2i", 0.3421, 0.3143, 0.6187], ["Au", "2i", 0.4908, 0.2509, 0.2504], ["In", "2i", 0.3019, 0.8358, 0.0735], ["Si", "2i", 0.1882, 0.7373, 0.4329]]}}, "notes_on_the_results": {"notes": ["DFT reaches this structure both by itself and after a learned potential has taken the relaxation's first steps. No distortion of lower symmetry was looked for, except any that an order of spins or orbitals brings, so the crystal may be unstable against one.", "The crystal's relaxation moved far from the starting structure.", "No lower state came from starting with parallel spins.", "Its electrons could fill whole bands, but these overlap the next by at least 1.72 eV."]}, "run_times": {"relaxation_and_ground_state": ["The learned potential PET-MAD, first guess at the structure, which DFT may not use (12 atoms): 14 s on 4 vCPUs (AMD EPYC).", "Our DFT code, r²SCAN single point, 2 runs (12 atoms, spin-polarised): 45 s (45 k-points) and 45 s (40 k-points) on 4 vCPUs (Intel Xeon).", "Our DFT code, r²SCAN single point, 4 runs (12 atoms): from 10 s (140 k-points, light settings) to 38 s (396 k-points) on 16 vCPUs (Intel Xeon), summing to 96 s.", "Our DFT code, r²SCAN relaxation, 6 runs (12 atoms): from 23 s (72 k-points, 5 steps) to 96 s (168 k-points, 13 steps) on 16 vCPUs (Intel Xeon), summing to 6.1 min.", "Our DFT code, r²SCAN single point with band energies (12 atoms, 240 k-points, bands at 482 k-points): 37 s on 16 vCPUs (Intel Xeon).", "Our DFT code, r²SCAN single point with density of states (12 atoms, 84 k-points, 672-point k-mesh for the density of states): 22 s on 16 vCPUs (Intel Xeon).", "Our DFT code, r²SCAN+SOC single point with density of states (12 atoms, 84 k-points, 672-point k-mesh for the density of states): 90 s on 16 vCPUs (Intel Xeon).", "Together these used 2.8 vCPU-hours."]}}